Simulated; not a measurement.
{"series": "The cleavage of D0a Cu3Sn", "what_changes": "the plane", "about": "These values are gathered from the members' own records, and the series may have further members that aren't given here. A pair of members is compared in the methods that have both. The methods disagree on it if two put it in opposite orders, each by more than any stated margin, and it's otherwise too close to tell if one is within that margin. Signs are counted likewise. A percentage is null where the mean size is within the margin. Agreement between methods doesn't show that they're right.", "quantities": [{"quantity": "the lowest relaxed work of separation, in J/m²", "methods_and_checks": ["The work of separation is the energy to part the crystal at a cut, per unit area, and so is the sum of the two new faces' energies. The rigid one moves the two sides apart with no atom relaxed, and the traction is its slope with the opening. r²SCAN relaxed a member in VASP 6.6.1 (a patched build), and any other functional is a single point on its structures, strained to its own lattice but for HSE06 and r²SCAN+rVV10. The main method missed its check against published measurements, most of them taken from abstracts or at second hand: Griffith's toughness was off by 64% (1.3 MPa√m) at the median of 12 measured planes of metallic crystals, and too low in 9, as plastic flow adds to the real one, and the order was right in 60% of the pairs whose measurements differ by over 30%. The plane of lowest toughness was one that is seen to cleave most readily in 36 of 47 crystals."], "members": [{"member": "(1 0 0)", "r2SCAN": 2.2, "PBEsol": 2.43, "RPBE": 1.56, "r2SCAN+rVV10": 2.74}, {"member": "(0 0 1)", "r2SCAN": 1.707, "PBEsol": 1.934, "RPBE": 1.175, "r2SCAN+rVV10": 2.25}, {"member": "(0 1 0)", "r2SCAN": 2.09, "PBEsol": 2.29, "RPBE": 1.481, "r2SCAN+rVV10": 2.63}, {"member": "(0 1 1)", "note": "No wider cell was searched.", "r2SCAN": 2.33, "PBEsol": 2.55, "RPBE": 1.653, "r2SCAN+rVV10": 2.87}], "agreement": {"margin": 0.03, "all methods": {"on_each_member's_sign": {"agree": 4, "disagree": 0}, "on_each_pair's_order": {"agree": 6, "disagree": 0}}, "PBEsol against r2SCAN": {"on_each_member's_sign": {"agree": 4, "disagree": 0}, "on_each_pair's_order": {"agree": 6, "disagree": 0}, "mean_difference": 0.219, "mean_absolute_difference_as_percent_of_the_mean_size": 10.5, "mean_absolute_difference_in_changes_between_members_as_percent_of_their_mean_size": 4.9}, "RPBE against r2SCAN": {"on_each_member's_sign": {"agree": 4, "disagree": 0}, "on_each_pair's_order": {"agree": 6, "disagree": 0}, "mean_difference": -0.615, "mean_absolute_difference_as_percent_of_the_mean_size": 29.5, "mean_absolute_difference_in_changes_between_members_as_percent_of_their_mean_size": 23.5}, "r2SCAN+rVV10 against r2SCAN": {"on_each_member's_sign": {"agree": 4, "disagree": 0}, "on_each_pair's_order": {"agree": 6, "disagree": 0}, "mean_difference": 0.541, "mean_absolute_difference_as_percent_of_the_mean_size": 26.0, "mean_absolute_difference_in_changes_between_members_as_percent_of_their_mean_size": 0.5}}}, {"quantity": "the rigid work of separation, in J/m²", "methods_and_checks": ["The work of separation is the energy to part the crystal at a cut, per unit area, and so is the sum of the two new faces' energies. The rigid one moves the two sides apart with no atom relaxed, and the traction is its slope with the opening. r²SCAN relaxed a member in VASP 6.6.1 (a patched build), and any other functional is a single point on its structures, strained to its own lattice but for HSE06 and r²SCAN+rVV10. The main method missed its check against published measurements, most of them taken from abstracts or at second hand: Griffith's toughness was off by 64% (1.3 MPa√m) at the median of 12 measured planes of metallic crystals, and too low in 9, as plastic flow adds to the real one, and the order was right in 60% of the pairs whose measurements differ by over 30%. The plane of lowest toughness was one that is seen to cleave most readily in 36 of 47 crystals."], "members": [{"member": "(1 0 0)", "r2SCAN": 2.67, "PBEsol": 2.88, "RPBE": 1.914, "r2SCAN+rVV10": 3.21}, {"member": "(0 0 1)", "r2SCAN": 1.788, "PBEsol": 2.01, "RPBE": 1.245, "r2SCAN+rVV10": 2.32}, {"member": "(0 1 0)", "r2SCAN": 2.26, "PBEsol": 2.43, "RPBE": 1.602, "r2SCAN+rVV10": 2.79}, {"member": "(0 1 1)", "note": "No wider cell was searched.", "r2SCAN": 2.76, "PBEsol": 2.95, "RPBE": 1.973, "r2SCAN+rVV10": 3.31}], "agreement": {"margin": 0.03, "all methods": {"on_each_member's_sign": {"agree": 4, "disagree": 0}, "on_each_pair's_order": {"agree": 6, "disagree": 0}}, "PBEsol against r2SCAN": {"on_each_member's_sign": {"agree": 4, "disagree": 0}, "on_each_pair's_order": {"agree": 6, "disagree": 0}, "mean_difference": 0.198, "mean_absolute_difference_as_percent_of_the_mean_size": 8.4, "mean_absolute_difference_in_changes_between_members_as_percent_of_their_mean_size": 5.3}, "RPBE against r2SCAN": {"on_each_member's_sign": {"agree": 4, "disagree": 0}, "on_each_pair's_order": {"agree": 6, "disagree": 0}, "mean_difference": -0.686, "mean_absolute_difference_as_percent_of_the_mean_size": 29.0, "mean_absolute_difference_in_changes_between_members_as_percent_of_their_mean_size": 25.0}, "r2SCAN+rVV10 against r2SCAN": {"on_each_member's_sign": {"agree": 4, "disagree": 0}, "on_each_pair's_order": {"agree": 6, "disagree": 0}, "mean_difference": 0.538, "mean_absolute_difference_as_percent_of_the_mean_size": 22.7, "mean_absolute_difference_in_changes_between_members_as_percent_of_their_mean_size": 2.0}}}, {"quantity": "the peak of the rigid traction, in GPa", "methods_and_checks": ["The work of separation is the energy to part the crystal at a cut, per unit area, and so is the sum of the two new faces' energies. The rigid one moves the two sides apart with no atom relaxed, and the traction is its slope with the opening. r²SCAN relaxed a member in VASP 6.6.1 (a patched build), and any other functional is a single point on its structures, strained to its own lattice but for HSE06 and r²SCAN+rVV10. The main method missed its check against published measurements, most of them taken from abstracts or at second hand: Griffith's toughness was off by 64% (1.3 MPa√m) at the median of 12 measured planes of metallic crystals, and too low in 9, as plastic flow adds to the real one, and the order was right in 60% of the pairs whose measurements differ by over 30%. The plane of lowest toughness was one that is seen to cleave most readily in 36 of 47 crystals."], "members": [{"member": "(1 0 0)", "r2SCAN": 15.5, "PBEsol": 17.0, "RPBE": 12.3, "r2SCAN+rVV10": 16.9}, {"member": "(0 0 1)", "r2SCAN": 11.8, "PBEsol": 13.2, "RPBE": 9.33, "r2SCAN+rVV10": 13.3}, {"member": "(0 1 0)", "r2SCAN": 17.0, "PBEsol": 18.4, "RPBE": 13.2, "r2SCAN+rVV10": 18.5}, {"member": "(0 1 1)", "note": "No wider cell was searched.", "r2SCAN": 16.5, "PBEsol": 18.0, "RPBE": 13.0, "r2SCAN+rVV10": 18.0}], "agreement": {"margin": 0.3, "all methods": {"on_each_member's_sign": {"agree": 4, "disagree": 0}, "on_each_pair's_order": {"agree": 5, "disagree": 0, "too_close_to_tell": 1}}, "PBEsol against r2SCAN": {"on_each_member's_sign": {"agree": 4, "disagree": 0}, "on_each_pair's_order": {"agree": 6, "disagree": 0}, "mean_difference": 1.45, "mean_absolute_difference_as_percent_of_the_mean_size": 9.5, "mean_absolute_difference_in_changes_between_members_as_percent_of_their_mean_size": 2.4}, "RPBE against r2SCAN": {"on_each_member's_sign": {"agree": 4, "disagree": 0}, "on_each_pair's_order": {"agree": 5, "disagree": 0, "too_close_to_tell": 1}, "mean_difference": -3.24, "mean_absolute_difference_as_percent_of_the_mean_size": 21.3, "mean_absolute_difference_in_changes_between_members_as_percent_of_their_mean_size": 25.8}, "r2SCAN+rVV10 against r2SCAN": {"on_each_member's_sign": {"agree": 4, "disagree": 0}, "on_each_pair's_order": {"agree": 6, "disagree": 0}, "mean_difference": 1.47, "mean_absolute_difference_as_percent_of_the_mean_size": 9.7, "mean_absolute_difference_in_changes_between_members_as_percent_of_their_mean_size": 1.8}}}, {"quantity": "Griffith's toughness at its least, in MPa√m", "methods_and_checks": ["The work of separation is the energy to part the crystal at a cut, per unit area, and so is the sum of the two new faces' energies. The rigid one moves the two sides apart with no atom relaxed, and the traction is its slope with the opening. r²SCAN relaxed a member in VASP 6.6.1 (a patched build), and any other functional is a single point on its structures, strained to its own lattice but for HSE06 and r²SCAN+rVV10. The main method missed its check against published measurements, most of them taken from abstracts or at second hand: Griffith's toughness was off by 64% (1.3 MPa√m) at the median of 12 measured planes of metallic crystals, and too low in 9, as plastic flow adds to the real one, and the order was right in 60% of the pairs whose measurements differ by over 30%. The plane of lowest toughness was one that is seen to cleave most readily in 36 of 47 crystals."], "members": [{"member": "(1 0 0)", "r2SCAN": 0.52}, {"member": "(0 0 1)", "r2SCAN": 0.439}, {"member": "(0 1 0)", "r2SCAN": 0.57}, {"member": "(0 1 1)", "note": "No wider cell was searched.", "r2SCAN": 0.57}]}]}